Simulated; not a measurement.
{"formula": "Ni2B", "space_group": "I4/mcm", "property": "relaxed structure and ground state", "method": {"name": "r²SCAN", "program": "VASP 6.6.1", "in_general": "The crystal is relaxed with density functional theory in VASP, a plane-wave PAW code, using r²SCAN, a meta-GGA functional, with spin. DFT starts from a learned potential's guess (PET-MAD or PET-OMat) where that lies near the starting structure, and from the starting structure too where the guess goes far. A few collinear magnetic orders are tried wherever a moment survives, and the relaxation keeps the starting symmetry unless such an order lowers it. All this is at 0 K, for perfectly ordered crystals, without zero-point energy, spin–orbit coupling, a Hubbard U or long-range dispersion forces. VASP gives the energies, forces and stresses, and our own optimiser moves the atoms and the cell, with the stress corrected for the finite cutoff."}, "structure": {"cell": {"a": 4.924, "c": 4.221}, "sites": [["Ni", "8h", 0.1691, 0.6691, 0], ["B", "4a", 0, 0, 0.25]], "relaxed_in": "r²SCAN", "starting_structure": "a measured one from the Crystallography Open Database", "before_relaxation": {"space_group": "I4/mcm", "cell": {"a": 4.991, "c": 4.247}, "sites": [["Ni", "8h", 0.1677, 0.6677, 0], ["B", "4a", 0, 0, 0.25]]}}, "values": {"volume_Å3_per_atom": 8.53, "density_g_per_cm3": 8.32, "formation_energy_eV_per_atom": -0.288, "cohesive_energy_eV_per_atom": 5.43, "band_gap_eV": 0.0, "magnetic_order": "none"}, "measured": ["Measured at an unlisted temperature: a = 4.991 Å and c = 4.247 Å (Havinga et al., Journal of the Less Common Metals, 1972; COD 1511265). The relaxed volume is 3.3% smaller. In the measured cell, the relaxed fractional coordinates put every atom within 0.01 Å of its measured place."], "notes_on_the_results": {"notes": ["Relaxed Ni₂B: space group I4/mcm, 6 atoms in the primitive cell, 8.53 Å³ per atom, 8.32 g/cm³", "Neighbours: Ni has 4 B at 2.11 Å and 11 Ni at 2.36 to 2.69 Å. B has 2 B at 2.11 Å and 8 Ni at 2.11 Å.", "Formation energy: −0.288 eV per atom, from ferromagnetic fcc Ni (space group Fm-3m) and α-rhombohedral B (space group R-3m).", "Cohesive energy: 5.43 eV per atom, from free atoms. The elements' own are Ni 4.63, B 6.16. These all leave out spin–orbit coupling, which usually lowers a free atom's energy more than a bound one's, and so would probably lower the crystal's cohesive energy by up to about 0.06 eV per atom.", "Magnetism: no moments. No lower state came from starting with parallel or opposed spins.", "Band gap (r²SCAN): none, so it is a metal. The density of states at the Fermi level, averaged over about 0.1 eV, is 0.57 per eV per atom."]}, "run_times": {"this_calculation": ["VASP, r²SCAN single point, 11 runs: from 84 s (6 atoms, 8×8×8 k-mesh, spin-polarised, light settings) to 7.8 min (12 atoms, 256 k-points, spin-polarised, light settings) on 4 vCPUs (AMD EPYC), summing to 38 min.", "The learned potential PET-OMat, finite-difference Hessian to precondition DFT's relaxation, 2 runs (6 atoms): 10 to 12 s each on 4 vCPUs (AMD EPYC).", "VASP, r²SCAN relaxation (6 atoms, 360 k-points, 2 steps): 4.2 min on 4 vCPUs (AMD EPYC).", "VASP, r²SCAN relaxation (6 atoms, 864 k-points, 2 steps): 98 s on 16 vCPUs (Intel Xeon).", "VASP, r²SCAN single point with band energies (6 atoms, 864 k-points, bands at 216 k-points): 9.6 min on 4 vCPUs (AMD EPYC).", "Together these used 3.9 vCPU-hours."]}}